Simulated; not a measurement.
{"formula": "Fe5Ge2", "space_group": "P6_3cm", "property": "electric field gradients and quadrupole couplings", "method": {"name": "r²SCAN", "program": "dft", "known_error": "In our tests on 74 crystals, none a known magnet or with a U, 83 quadrupole couplings lay typically 10% from the measured ones, but small ones can be far off, and in four salts with nearly degenerate d orbitals Fe's Mössbauer splittings were mostly 1.6 to 3 times too large."}, "notes": ["The gradients are for atoms at rest. Vzz is the tensor's principal value of largest size. A coupling is the size of eQVzz/h, for the isotope's tabulated quadrupole moment Q (Stone, IAEA, INDC(NDS)-0833, 2021). A site's number counts its element's sites in the structure's order.", "The gradients are those of the magnetic state, whose order, uneven filling of the orbitals or slight distortion can give a site a gradient or an asymmetry that the structure's symmetry forbids. Where it makes a site's atoms differ, the largest is given. An NQR line leaves out the hyperfine field of that order, which would split it.", "The remaining notes are on the crystal's structure and ground state.", "r²SCAN puts the magnetic metals Cr, Fe and Co too low in energy beside many of their compounds, so one that has been made can seem unstable, most of all where that element is among its competing phases.", "r²SCAN can give a metal moments that are too large, or that the real one lacks, and can choose the wrong order."], "caution": "Some of these results are doubtful; see the notes after them.", "structure": {"cell": {"a": 6.948, "c": 12.737}, "sites": [["Fe", "2a", 0, 0, 0], ["Fe", "4b", "1/3", "2/3", 0.178], ["Fe", "6c", 0.3046, 0, 0.3834], ["Fe", "6c", 0.2937, 0, 0.1726], ["Fe", "6c", 0.3545, 0, 0.9791], ["Fe", "6c", 0.3619, 0, 0.7806], ["Ge", "2a", 0, 0, 0.2903], ["Ge", "4b", "1/3", "2/3", 0.3733], ["Ge", "6c", 0.3399, 0, 0.5817]], "relaxed_in": "r²SCAN", "starting_structure": "a guess, made by putting other elements into another crystal's structure, and relaxing or resizing it with learned potentials"}, "values": {"sites": {"Fe1": {"Vzz_1e21_V_per_m2": 3.92, "asymmetry": 0.0}, "Fe2": {"Vzz_1e21_V_per_m2": 7.19, "asymmetry": 0.0}, "Fe3": {"Vzz_1e21_V_per_m2": 2.27, "asymmetry": 0.33}, "Fe4": {"Vzz_1e21_V_per_m2": -4.92, "asymmetry": 0.92}, "Fe5": {"Vzz_1e21_V_per_m2": 6.52, "asymmetry": 0.13}, "Fe6": {"Vzz_1e21_V_per_m2": -1.35, "asymmetry": 0.9}, "Ge1": {"Vzz_1e21_V_per_m2": 5.37, "asymmetry": 0.0, "Vzz_axis": "along c (towards a neighbouring Fe)", "isotope": "73Ge", "quadrupole_coupling_size_MHz": 25.5, "highest_NQR_line_MHz": 4.24}, "Ge2": {"Vzz_1e21_V_per_m2": 7.31, "asymmetry": 0.0, "Vzz_axis": "along c (towards a neighbouring Fe)", "isotope": "73Ge", "quadrupole_coupling_size_MHz": 34.6, "highest_NQR_line_MHz": 5.77}, "Ge3": {"Vzz_1e21_V_per_m2": -3.29, "asymmetry": 0.07, "Vzz_axis": "at 16° to its shortest bond (to Fe)", "isotope": "73Ge", "quadrupole_coupling_size_MHz": 15.6, "highest_NQR_line_MHz": 2.6}}}, "ground_state": {"method": "r²SCAN", "program": "dft", "energy_above_hull_meV_per_atom": 76, "magnetic_order": "ferromagnetic"}, "notes_on_the_results": {"notes": ["By Löwdin's projections, Ge1's p orbital along the axis of Vzz holds 1.09 electrons, and the two across it 1.16 each on average; Ge2's p orbital along the axis of Vzz holds 1.04 electrons, and the two across it 1.17 each on average; Ge3's p orbital along the axis of Vzz holds 1.16 electrons, and the two across it 1.15 each on average. These counts move charge from anions to cations, so they compare only between sites with like neighbours, and to about 0.03 electron. In our tests an imbalance of under 0.2 electron followed the gradient poorly.", "At Fe1, Fe2, Fe3, Fe4, Fe5 and Fe6, a coarser mesh of k-points may change the gradient by up to a quarter, or by 0.04 × 10²¹ V/m² where it is small.", "Where the asymmetry is near 1, Vzz's sign and axis say little.", "The remaining notes are on the crystal's structure and ground state.", "The crystal's relaxation moved far from the starting structure."]}, "run_times": {"this_property": ["r²SCAN single point with electric field gradients, 2 runs (42 atoms, spin-polarised): 5.8 min (144 k-points) and 6.3 min (256 k-points) on 16 vCPUs (Intel Xeon).", "r²SCAN single point (42 atoms, 196 k-points, spin-polarised): 7.3 min on 16 vCPUs (Intel Xeon).", "Together these used 5.2 vCPU-hours."]}}